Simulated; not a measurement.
{"formula": "Ag2AsS2", "space_group": "Pc", "property": "electric field gradients and quadrupole couplings", "method": {"name": "r²SCAN", "program": "dft", "known_error": "In our tests on 74 crystals, 83 quadrupole couplings of various elements lay typically 10% from the measured ones, and within 25% four times in five, though small ones can be far off."}, "notes": ["The gradients are for atoms at rest. Vzz is the tensor's principal value of largest size. A coupling is the size of eQVzz/h, for the isotope's tabulated quadrupole moment Q (Stone, IAEA, INDC(NDS)-0833, 2021). A site's number counts its element's sites in the structure's order.", "The remaining notes are on the crystal's structure and ground state.", "r²SCAN puts Cu's and Ag's filled d levels too high, so such a compound's gap is typically 0.6 to 1.1 eV too narrow, and can close."], "caution": "Some of these results are doubtful; see the notes after them.", "values": {"sites": {"Ag1": {"Vzz_1e21_V_per_m2": -16.5, "asymmetry": 0.11}, "Ag2": {"Vzz_1e21_V_per_m2": -17.6, "asymmetry": 0.11}, "Ag3": {"Vzz_1e21_V_per_m2": -12.2, "asymmetry": 0.78}, "Ag4": {"Vzz_1e21_V_per_m2": 4.83, "asymmetry": 0.89}, "Ag5": {"Vzz_1e21_V_per_m2": -4.89, "asymmetry": 0.26}, "Ag6": {"Vzz_1e21_V_per_m2": -10.7, "asymmetry": 0.75}, "Ag7": {"Vzz_1e21_V_per_m2": -9.17, "asymmetry": 0.57}, "Ag8": {"Vzz_1e21_V_per_m2": -4.24, "asymmetry": 0.77}, "As1": {"Vzz_1e21_V_per_m2": -16.9, "asymmetry": 0.57, "Vzz_axis": "at 65° to its shortest bond (to S)", "isotope": "75As", "quadrupole_coupling_size_MHz": 127, "highest_NQR_line_MHz": 67.0}, "As2": {"Vzz_1e21_V_per_m2": -21.9, "asymmetry": 0.44, "Vzz_axis": "at 74° to its shortest bond (to S)", "isotope": "75As", "quadrupole_coupling_size_MHz": 165, "highest_NQR_line_MHz": 85.1}, "As3": {"Vzz_1e21_V_per_m2": -19.1, "asymmetry": 0.74, "Vzz_axis": "at 67° to its shortest bond (to S)", "isotope": "75As", "quadrupole_coupling_size_MHz": 144, "highest_NQR_line_MHz": 78.2}, "As4": {"Vzz_1e21_V_per_m2": -20.6, "asymmetry": 0.49, "Vzz_axis": "at 76° to its shortest bond (to S)", "isotope": "75As", "quadrupole_coupling_size_MHz": 155, "highest_NQR_line_MHz": 80.6}, "S1": {"Vzz_1e21_V_per_m2": 10.3, "asymmetry": 0.35, "isotope": "33S", "quadrupole_coupling_size_MHz": 17.3, "highest_NQR_line_MHz": 8.8}, "S2": {"Vzz_1e21_V_per_m2": 12.6, "asymmetry": 0.37, "isotope": "33S", "quadrupole_coupling_size_MHz": 21.2, "highest_NQR_line_MHz": 10.9}, "S3": {"Vzz_1e21_V_per_m2": 12.3, "asymmetry": 0.37, "isotope": "33S", "quadrupole_coupling_size_MHz": 20.6, "highest_NQR_line_MHz": 10.5}, "S4": {"Vzz_1e21_V_per_m2": 13.5, "asymmetry": 0.57, "isotope": "33S", "quadrupole_coupling_size_MHz": 22.6, "highest_NQR_line_MHz": 11.9}, "S5": {"Vzz_1e21_V_per_m2": 13.7, "asymmetry": 0.2, "isotope": "33S", "quadrupole_coupling_size_MHz": 23.1, "highest_NQR_line_MHz": 11.6}, "S6": {"Vzz_1e21_V_per_m2": 14.3, "asymmetry": 0.28, "isotope": "33S", "quadrupole_coupling_size_MHz": 24.0, "highest_NQR_line_MHz": 12.2}, "S7": {"Vzz_1e21_V_per_m2": 12.5, "asymmetry": 0.28, "isotope": "33S", "quadrupole_coupling_size_MHz": 21.0, "highest_NQR_line_MHz": 10.6}, "S8": {"Vzz_1e21_V_per_m2": 13.2, "asymmetry": 0.22, "isotope": "33S", "quadrupole_coupling_size_MHz": 22.1, "highest_NQR_line_MHz": 11.1}}}, "structure": {"cell": {"a": 9.696, "b": 13.013, "c": 6.9, "beta": 99.29}, "sites": [["Ag", "2a", 0, 0.0013, 0], ["Ag", "2a", 0.1115, 0.1751, 0.7538], ["Ag", "2a", 0.1196, 0.2949, 0.1501], ["Ag", "2a", 0.1992, 0.4038, 0.5623], ["Ag", "2a", 0.3992, 0.0985, 0.2596], ["Ag", "2a", 0.5134, 0.3932, 0.4696], ["Ag", "2a", 0.7296, 0.1047, 0.7399], ["Ag", "2a", 0.8515, 0.4074, 0.97], ["As", "2a", 0.4643, 0.333, 0.0205], ["As", "2a", 0.4721, 0.1879, 0.7784], ["As", "2a", 0.7769, 0.1836, 0.1931], ["As", "2a", 0.7869, 0.3247, 0.4446], ["S", "2a", 0.0055, 0.1317, 0.2518], ["S", "2a", 0.248, 0.4005, 0.941], ["S", "2a", 0.3199, 0.0794, 0.8894], ["S", "2a", 0.3509, 0.2451, 0.4926], ["S", "2a", 0.5867, 0.4355, 0.8529], ["S", "2a", 0.6731, 0.0683, 0.3592], ["S", "2a", 0.8875, 0.2568, 0.7314], ["S", "2a", 0.9542, 0.4202, 0.3392]], "relaxed_in": "r²SCAN", "starting_structure": "a measured one from the Crystallography Open Database"}, "ground_state": {"method": "r²SCAN", "program": "dft", "energy_above_hull_meV_per_atom": 0, "magnetic_order": "none"}, "notes_on_the_results": {"notes": ["By Löwdin's projections, As2's p orbital along the axis of Vzz holds 1.28 electrons, and the two across it 0.87 each on average; As3's p orbital along the axis of Vzz holds 1.23 electrons, and the two across it 0.87 each on average; As4's p orbital along the axis of Vzz holds 1.26 electrons, and the two across it 0.87 each on average. These counts move charge from anions to cations, so they compare only between sites with like neighbours, and to about 0.03 electron. In our tests such counts followed large changes of a gradient, but not always those of about 10%.", "Where the asymmetry is near 1, Vzz's sign and axis say little.", "The remaining notes are on the crystal's structure and ground state.", "The crystal's relaxation moved far from the starting structure."]}, "run_times": {"this_property": ["r²SCAN single point with electric field gradients (40 atoms, 48 k-points): 69 s on 16 vCPUs (AMD EPYC).", "r²SCAN single point (40 atoms, 48 k-points): 88 s on 16 vCPUs (AMD EPYC).", "Together these used 42 vCPU-minutes."]}}